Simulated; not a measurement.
{"formula": "Rb2Sc2As2O", "space_group": "I4/mmm", "property": "band gap under pressure", "method": {"name": "r²SCAN+rVV10, from cells of slightly less and more volume with the shape and atoms relaxed, at 0 K", "program": "dft", "known_error": "In our tests of r²SCAN on nine mostly stiff crystals without moments, the gap's dE/d ln V was on average 1.0 eV from the measured one and its dE/dP 7 meV per GPa, though a soft crystal's error per GPa can be many times that."}, "caution": "Some of these results are doubtful; see the notes after them.", "values": {"gap_slope_with_pressure_meV_per_GPa": -7.2, "gap_slope_with_log_volume_eV": 0.25, "least_direct_gap_slope_with_log_volume_eV": 1.09, "hydrostatic_bulk_modulus_GPa": 34.9}, "structure": {"cell": {"a": 4.37, "c": 17.619}, "sites": [["Rb", "4e", 0, 0, 0.1818], ["Sc", "4c", 0, 0.5, 0], ["As", "4e", 0, 0, 0.3984], ["O", "2a", 0, 0, 0]], "relaxed_in": "r²SCAN+rVV10", "starting_structure": "a calculated one from the Alexandria database"}, "ground_state": {"method": "r²SCAN+rVV10", "program": "dft", "energy_above_hull_meV_per_atom": 8, "band_gap_eV": 0.23, "magnetic_order": "none"}, "notes_on_the_results": {"notes": ["With 1% less and more volume (steps of 0.01 in ln V), and the shape and atoms relaxed, the pressure changes by +0.37 and −0.33 GPa, which is a bulk modulus of 34.9 GPa. Each 1% of volume changes a by 0.16% and c by 0.68%.", "The r²SCAN+rVV10 gap changes by −3 meV when squeezed and by +2 meV when stretched, so dE/d ln V is 0.25 eV and dE/dP is −7.2 meV per GPa.", "The least direct gap changes by −10 meV when squeezed and by +11 meV when stretched, so its dE/d ln V is 1.09 eV and its dE/dP is −31.2 meV per GPa.", "A slope of under 1 eV in the volume is within the method's error, so even its sign is unsure.", "The remaining notes are on the crystal's structure and ground state.", "The crystal's strongest bonds, judged by their lengths, formed layers before its relaxation, and now form a three-dimensional network.", "In r²SCAN+rVV10, a gap as narrow as this crystal's is often half the real one, or less."]}, "run_times": {"this_property": ["r²SCAN+rVV10 relaxation in a fixed cell, 7 runs (7 atoms, 243 k-points): from 5 s (2 steps) to 11 s (1 step) on 16 vCPUs (Intel Xeon), summing to 56 s.", "r²SCAN+rVV10 single point with band energies, 3 runs (7 atoms, 147 k-points, bands at 94 k-points): 16 to 20 s each on 4 vCPUs (Intel Xeon), summing to 56 s.", "Together these used 19 vCPU-minutes."]}}